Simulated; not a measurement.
{"formula": "Ag2NiO2", "space_group": "C2/m", "property": "magnetic ordering temperature, exchange couplings and magnons", "method": {"name": "r²SCAN linear response, with a classical Monte Carlo", "program": "The DFT code and UppASD 6.0.2"}, "notes": ["These values belong to the calculated collinear order, which may well not be the real one, and another order would have others.", "The spins are turned slightly, with all the electrons free to relax, and the energy is mapped on E = −Σ J e·e over pairs of unit vectors, so a positive J favours parallel spins.", "The Curie–Weiss temperature is much rougher than an ordering temperature, and can have the wrong sign where couplings compete.", "A coupling's neighbours are the number of such pairs that an atom of its first site has, on average.", "The remaining notes are on the crystal's structure and ground state.", "A real form can lie above another if it is made at high pressure or temperature. DFT can also misrank two forms, as r²SCAN puts rutile above anatase, and hcp Co above bcc.", "Without a U, r²SCAN can turn an insulating oxide or halide with moments into a metal.", "r²SCAN can give a metal moments that are too large, or that the real one lacks, and can choose the wrong order."], "caution": "Some of these results are doubtful; see the notes after them.", "values": {"neel_temperature_K": 54, "mean_field_temperature_K": 79, "curie_weiss_temperature_K": 68, "model_keeps_the_order": true, "magnon_bandwidth_meV": 89, "mean_spins_with_what_they_induce_μB": {"Ni": 0.95}, "chief_couplings": [{"pair": "Ni–Ni", "distance_Å": 2.89, "neighbours": 4, "spins": "opposed", "J_meV": 0.27}, {"pair": "Ni–Ni", "distance_Å": 2.92, "neighbours": 2, "spins": "parallel", "J_meV": -2.86}, {"pair": "Ni–Ni", "distance_Å": 5.04, "neighbours": 4, "spins": "opposed", "J_meV": -0.35}, {"pair": "Ni–Ni", "distance_Å": 5.78, "neighbours": 4, "spins": "parallel", "J_meV": 3.15}, {"pair": "Ni–Ni", "distance_Å": 5.83, "neighbours": 2, "spins": "parallel", "J_meV": 0.99}, {"pair": "Ni–Ni", "distance_Å": 8.75, "neighbours": 2, "spins": "parallel", "J_meV": 4.0}, {"pair": "Ni–Ni", "distance_Å": 8.84, "neighbours": 4, "spins": "parallel", "J_meV": 0.48}, {"pair": "Ni–Ni", "distance_Å": 14.58, "neighbours": 2, "spins": "parallel", "J_meV": -1.2}]}, "measured": ["The measured magnetic order is antiferromagnetic, down to 2 K, by magnetic susceptibility, on a powder (Yoshida et al., arXiv:cond-mat/0512524, 2005).", "The measured Néel temperature is 56 K, by magnetic susceptibility, on a powder (Yoshida et al., arXiv:cond-mat/0512524, 2005).", "The measured Weiss temperature is −33 K, from a fit below 260 K, from the magnetic susceptibility, on a powder (Yoshida et al., arXiv:cond-mat/0512524, 2005).", "A real order can be non-collinear, or repeat over a longer distance than any of the few arrangements that are calculated.", "A measured Weiss temperature is the intercept of a fit, and depends on the range that is fitted and on the crystal field as well as on the exchange.", "Measured: Curie-Weiss temperature -33 K (from a fit below 260 K, from the magnetic susceptibility, on a powder)."], "structure": {"cell": {"a": 4.991, "b": 2.917, "c": 8.213, "beta": 93.36}, "sites": [["Ag", "4i", 0.1886, 0, 0.6397], ["Ni", "2a", 0, 0, 0], ["O", "4i", 0.3316, 0, 0.1233]], "relaxed_in": "r²SCAN", "starting_structure": "a measured one from the Crystallography Open Database"}, "ground_state": {"method": "r²SCAN", "program": "dft", "energy_above_hull_meV_per_atom": 34, "magnetic_order": "antiferromagnetic", "kind_of_order_is_decided_in_this_method": false}, "notes_on_the_results": {"notes": ["An oxide or a halide without a gap is often a false metal, whose couplings can be far from the real crystal's.", "In this calculation it is a metal.", "All of one atom's couplings add up to: Ni +20.3 meV. In such a sum each counts as positive where it favours this order. The model fades them out between 12 and 24 Å, and each sum is of the faded ones, though the chief couplings are given whole. In the model, parallel spins lie 1.3 meV per spin above this order, with the structure held.", "In the model this order is stable against every small turn, so no spiral, canting or other order lies lower.", "Moments this small change their size as they turn, which the model leaves out, so the temperatures may be wrong by a factor of two or more. Couplings that oppose this order cancel 52% of those that favour it. The Monte Carlo's figure is sensitive to errors in that share.", "The magnons are from linear spin-wave theory without anisotropy, and long waves travel at 8.0 km/s in the fastest direction. The long waves' speed in the slowest direction couldn't be settled. But the long waves depend too much on distant couplings for that to be given as a value. The higher magnons would be broadened by the electrons' spin flips. The model holds these small moments at a fixed size, so its magnons may be far off.", "The response is on a k-mesh of 972 points, with a smearing of 0.1 eV.", "A metal's distant couplings converge slowly. In our test on 142 metals of up to 16 atoms, by the force theorem, a k-mesh 1.5 times as fine, with the couplings faded out by 36 Å, changed the mean-field temperature by a median 1%. It changed those stiffnesses and magnon speeds that we would give as values by a median 3%, and one in ten by over 14%, and it reversed the order's stability against small turns in 9 of the metals.", "With all its spins parallel, the crystal lies 0.53 meV per spin above this order in r²SCAN, which is far less than in the model. The long magnons' speed rests on that energy, so the model's is doubtful.", "The remaining notes are on the crystal's structure and ground state.", "The crystal's relaxation began in space group R-3m with 5 atoms in the primitive cell, and didn't keep that symmetry.", "Another structure of this formula, in space group C2/m too, with much the same sites but 5% larger in volume, lies 25 meV per atom below the crystal.", "The magnetic order is undecided, since the lowest states are too close to rank with confidence."]}, "run_times": {"this_property": ["r²SCAN single point (10 atoms, 120 k-points, spin-polarised, light settings): 26 s on 4 vCPUs (Intel Xeon).", "r²SCAN single point with exchange couplings (10 atoms, 972 k-points, spin-polarised): 3.8 min on 16 vCPUs (Intel Xeon).", "UppASD, classical Heisenberg Monte Carlo temperature scan with the model's ground state and spin waves (2 spins and 956 couplings per cell, supercells of some thousands of spins): 7.2 min on 2 vCPUs (AMD EPYC).", "Together these used 77 vCPU-minutes."]}}